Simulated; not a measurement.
{"formula": "SrIrAs", "space_group": "I4_1md", "property": "orbital make-up of the electronic states", "method": {"name": "r²SCAN, with Löwdin's projections of the states", "program": "our DFT code", "known_error": "In our tests on 61 crystals, our DFT code and VASP agreed within 0.05 eV on a centre and 1 point on a share nine times in ten, but another choice of orbitals often changes a share by 10 to 60% of itself, and typically moves a centre by 0.1 eV, or by 0.3 for an early metal's d and 0.7 for a metal's p."}, "notes": ["Our DFT code projects the states on free atoms' orbitals, made orthogonal by Löwdin's method, and our own script averages over energy, so counts and shares are approximate.", "A shell's centre is the mean energy of the middle 80% of its filled states, over all its element's atoms, and its marks are the means around their 10% and 90% points. Its count includes its share of the bonds, so a formally empty shell has one too.", "Energies are from the Fermi level, and states are counted down to −12 eV, or −17 for As 4s and As 4p. A shell may have gaps between its marks, so its centre is a mean and needn't be a level. Weight in a distant band can pull a mark far out, and the centre too.", "Densities of states are of both spins, and are converged to about 5%, except beside narrow peaks and in dips. Those at the Fermi level are averaged over about 0.1 eV, so beside a steep edge they take in its tail.", "The rest of the states lies in shells that aren't named, such as most elements' outer s, or in no orbital, as between the atoms. Most metals' empty p shells aren't projected on, so their neighbours' counts and shares take in part of that weight.", "The empty d shell of Sr is projected on for the shares, and not for the counts.", "The d shell of Sr is wide enough to take in part of the neighbours' states, so its weight at the Fermi level can be too high.", "These states are calculated without spin–orbit coupling, which would split Ir 5d."], "values": {"filled_shells": {"Ir 5d": {"electrons_per_atom": 8.3, "centre_eV": -2.46, "lower_mark_eV": -4.8, "upper_mark_eV": -1.0}, "As 4s": {"electrons_per_atom": 1.7, "centre_eV": -11.78, "lower_mark_eV": -12.2, "upper_mark_eV": -7.9}, "As 4p": {"electrons_per_atom": 3.9, "centre_eV": -3.93, "lower_mark_eV": -5.7, "upper_mark_eV": -0.9}}, "states_at_the_fermi_level_per_eV_per_atom": 0.48, "mean_states_per_eV_per_atom_in_ranges_from_the_fermi_level": {"−1.5 to 0 eV": 0.62, "−0.3 to 0 eV": 0.25, "0 to 0.3 eV": 0.6, "0 to 1.5 eV": 0.46}, "shares_at_the_fermi_level_percent": {"Ir 5d": 49, "As 4p": 28, "Sr 4d": 16, "As 4s": 1, "the rest": 6}, "states_at_the_fermi_level_per_eV_per_atom_of_its_element": {"Sr 4d": 0.23, "Ir 5d": 0.7, "As 4s": 0.021, "As 4p": 0.4}}, "structure": {"cell": {"a": 4.395, "c": 14.077}, "sites": [["Sr", "4a", 0, 0, 0], ["Ir", "4a", 0, 0, 0.4117], ["As", "4a", 0, 0, 0.5827]], "relaxed_in": "r²SCAN", "starting_structure": "a calculated one from the Alexandria database"}, "ground_state": {"method": "r²SCAN", "program": "our DFT code", "energy_above_hull_meV_per_atom": 77, "magnetic_order": "none"}, "notes_on_the_results": {"notes": ["Within 1.5 eV of the Fermi level the density of states, per eV and atom and averaged over about 0.1 eV, is highest (1.21) at −1.45 eV. It stays above half of that from −2.68 to −1.27 eV, which reaches beyond those 1.5 eV. Within 1.5 eV of the Fermi level it is lowest (0.19) at −0.20 eV.", "The remaining notes are on the crystal's structure and ground state.", "The crystal lies 77 meV per atom above another structure of this formula, one built by analogy with a form of SrIrP, in space group P2_13."]}, "run_times": {"this_property": ["Our DFT code, r²SCAN single point with density of states, 2 runs (6 atoms, 9×9×9 k-mesh, 16×16×16 k-mesh for the density of states): 29 to 34 s each on 16 vCPUs.", "Of these, the runs added for the analysis of the shells (methods run: r²SCAN) used 9.1 vCPU-minutes.", "Of these, the runs added for the analysis of the Fermi level (methods run: r²SCAN) used 7.7 vCPU-minutes.", "A calculation may also rest on runs that weren't added for it."]}}